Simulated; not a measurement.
{"formula": "Ag2AlS3", "space_group": "Imm2", "property": "relaxed structure and formation energy", "method": {"name": "r²SCAN", "program": "dft", "known_error": "On compounds other than oxides and halides in our tests, it missed measured formation enthalpies by 0.06 eV per atom and volumes by 1.6% on average. Its competing phases and elements may have used any of our builds. Put on one zero, their energies agreed within 0.13 meV per atom in nine of ten, but about one magnetic run in fifty ended in another state."}, "notes": ["A learned potential took the relaxation's first steps, and DFT finished it. No distortion of lower symmetry was looked for, except any that an order of spins or orbitals brings, so the crystal may be unstable against one.", "The hull is built from a list of measured and predicted phases of these elements, in the same method. Most of those were relaxed by a learned potential and then loosely by DFT, which in a few left the potential's cell as it was.", "In our tests the cohesive energies of 22 transition metals missed by 0.4 eV per atom on average, and a compound carries its elements' errors in proportion.", "The states at the Fermi level are averaged over about 0.1 eV.", "A label such as S1 counts that element's sites, in the structure's order.", "The formation energy is relative to fcc Ag, fcc Al and orthorhombic S₈.", "Our list of phases has no other structure of this formula, so none was compared."], "values": {"formation_energy_eV_per_atom": -0.557, "energy_above_hull_meV_per_atom": 85, "cohesive_energy_eV_per_atom": 3.59, "band_gap_eV": 0.0, "states_at_fermi_level_per_eV_per_atom": 0.48, "unenhanced_sommerfeld_coefficient_mJ_per_K2_per_mol_of_atoms": 1.13, "density_g_per_cm3": 4.32, "volume_Å3_per_atom": 21.72, "magnetic_order": "none", "dimensions_of_bonding": 3, "is_polar": true, "nearest_neighbours_Å": {"Al–S": 2.24, "Ag–S": 2.46}, "neighbours": {"Ag": "4 S (2 at 2.46, 1 at 2.52 and 1 at 2.60 Å) [AgS₄ tetrahedron, angles 98 to 116°]", "Al": "4 S (2 at 2.24 and 2 at 2.29 Å) [AlS₄ tetrahedron]", "S1": "2 Al at 2.29 Å (108° apart) and 2 Ag at 2.60 Å", "S2": "1 Al at 2.24 Å and 3 Ag (2 at 2.46 and 1 at 2.52 Å)"}, "shortest_distances_of_other_pairs_Å": {"Ag–Ag": 3.71, "Al–Al": 3.71, "Ag–Al": 3.92}, "lowest_mixture_of_other_formulas": [{"formula": "AgAlS2", "space_group": "I-42d", "share_of_atoms": 0.667, "formation_energy_eV_per_atom": -0.913, "structure_is_from": "the Materials Project"}, {"formula": "AgS2", "space_group": "Pa-3", "share_of_atoms": 0.167, "formation_energy_eV_per_atom": -0.08, "structure_is_by_analogy": true}, {"formula": "Ag2S", "space_group": "Cmcm", "share_of_atoms": 0.167, "formation_energy_eV_per_atom": -0.125, "structure_is_from": "the Materials Project"}], "energy_above_that_mixture_meV_per_atom": 85}, "structure": {"cell": {"a": 3.71, "b": 11.72, "c": 5.994}, "sites": [["Ag", "4d", 0, 0.3376, 0], ["Al", "2a", 0, 0, 0.0189], ["S", "2b", 0, 0.5, 0.2958], ["S", "4d", 0, 0.1581, 0.2298]], "relaxed_in": "r²SCAN", "before_relaxation": {"source": "a calculated one from the Alexandria database", "space_group": "Imm2", "cell": {"a": 3.745, "b": 11.842, "c": 6.011}, "sites": [["Ag", "4d", 0, 0.3378, 0], ["Al", "2a", 0, 0, 0.02], ["S", "2b", 0, 0.5, 0.296], ["S", "4d", 0, 0.1581, 0.2298]]}}, "notes_on_the_results": {"notes": ["Through its 4 S, Ag shares corners with 7 Ag (Ag–S–Ag 94 to 110°) and 5 Al. Through its 4 S, Al shares corners with 10 Ag and 2 Al (Al–S–Al 108°).", "No lower state came from starting with parallel or opposed spins."]}, "run_times": {"relaxation_and_ground_state": ["The learned potential PET-MAD, first guess at the structure, which DFT may not use (6 atoms): 15 s on 4 vCPUs (AMD EPYC).", "r²SCAN single point, 10 runs: from 7 s (6 atoms, 64 k-points, spin-polarised) to 25 s (12 atoms, 120 k-points, spin-polarised, light settings) on 4 vCPUs (AMD EPYC), summing to 2.4 min.", "r²SCAN single point, 2 runs (12 atoms, 150 k-points, spin-polarised, light settings): 11 to 18 s each on 16 vCPUs (AMD EPYC).", "r²SCAN relaxation (6 atoms, 288 k-points, 6 steps): 20 s on 4 vCPUs (AMD EPYC).", "r²SCAN single point with band energies (6 atoms, 432 k-points, bands at 249 k-points): 11 s on 16 vCPUs (AMD EPYC).", "Together these used 23 vCPU-minutes."]}}